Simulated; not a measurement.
{"formula": "EuGe2", "space_group": "Cmmm", "property": "orbital make-up of the electronic states", "method": {"name": "r²SCAN, with Löwdin's projections of the states", "program": "our DFT code", "known_error": "In our tests on 61 crystals, our DFT code and VASP agreed within 0.05 eV on a centre and 1 point on a share nine times in ten, but another choice of orbitals often changes a share by 10 to 60% of itself, and typically moves a centre by 0.1 eV, or by 0.3 for an early metal's d and 0.7 for a metal's p."}, "notes": ["Our DFT code projects the states on free atoms' orbitals, made orthogonal by Löwdin's method, and our own script averages over energy, so counts and shares are approximate.", "A shell's centre is the mean energy of the middle 80% of its filled states, over all its element's atoms, and its marks are the means around their 10% and 90% points. Its count includes its share of the bonds, so a formally empty shell has one too.", "Energies are from the Fermi level, and states are counted down to −12 eV, or −17 for Eu 5d, Ge 4s and Ge 4p. A shell may have gaps between its marks, so its centre is a mean and needn't be a level. Weight in a distant band can pull a mark far out, and the centre too.", "Densities of states are of both spins, and are converged to about 5%, except beside narrow peaks and in dips. Those at the Fermi level are averaged over about 0.1 eV, so beside a steep edge they take in its tail.", "The rest of the states lies in shells that aren't named, such as most elements' outer s, or in no orbital, as between the atoms. Most metals' empty p shells aren't projected on, so their neighbours' counts and shares take in part of that weight.", "The d shell of Eu is wide enough to take in part of the neighbours' states, so its weight in the filled states and at the Fermi level can be too high.", "These states are calculated without spin–orbit coupling, which would split Eu 4f.", "The remaining notes are on the crystal's structure and ground state.", "r²SCAN puts Eu's filled 4f levels too high, which narrows the gap of a compound of divalent Eu or closes it, and its volume can be 5% too small.", "r²SCAN can choose the wrong magnetic order in a metal."], "values": {"filled_shells": {"Eu 5d": {"electrons_per_atom": 1.7, "centre_eV": -3.22, "lower_mark_eV": -10.0, "upper_mark_eV": -0.5}, "Eu 4f": {"electrons_per_atom": 6.8, "centre_eV": -0.49, "lower_mark_eV": -0.7, "upper_mark_eV": -0.3}, "Ge 4s": {"electrons_per_atom": 1.3, "centre_eV": -8.74, "lower_mark_eV": -11.4, "upper_mark_eV": -2.6}, "Ge 4p": {"electrons_per_atom": 2.7, "centre_eV": -3.32, "lower_mark_eV": -8.1, "upper_mark_eV": -0.9}}, "states_at_the_fermi_level_per_eV_per_atom": 0.45, "mean_states_per_eV_per_atom_in_ranges_from_the_fermi_level": {"−1.5 to 0 eV": 1.92, "−0.3 to 0 eV": 0.76, "0 to 0.3 eV": 0.43, "0 to 1.5 eV": 0.46}, "shares_at_the_fermi_level_percent": {"Eu 4f": 34, "Ge 4p": 30, "Eu 5d": 20, "Ge 4s": 13, "the rest": 3}, "states_at_the_fermi_level_per_eV_per_atom_of_its_element": {"Eu 5d": 0.28, "Eu 4f": 0.47, "Ge 4s": 0.087, "Ge 4p": 0.2}}, "structure": {"cell": {"a": 4.565, "b": 7.216, "c": 4.297}, "sites": [["Eu", "2a", 0, 0, 0], ["Ge", "4j", 0, 0.3275, 0.5]], "relaxed_in": "r²SCAN", "starting_structure": "a calculated one from the Materials Project"}, "ground_state": {"method": "r²SCAN", "program": "our DFT code", "energy_above_hull_meV_per_atom": 54, "magnetic_order": "antiferromagnetic"}, "notes_on_the_results": {"notes": ["Within 1.5 eV of the Fermi level the density of states, per eV and atom and averaged over about 0.1 eV, is highest (8.50) at −0.50 eV. It stays above half of that from −0.62 to −0.38 eV. Within 1.5 eV of the Fermi level it is lowest (0.37) at +1.25 eV.", "The remaining notes are on the crystal's structure and ground state.", "The crystal's relaxation began in space group P-3m1 with 3 atoms in the primitive cell, and didn't keep that symmetry.", "The crystal lies 54 meV per atom above another structure of this formula, one from the Materials Project in space group P-3m1."]}, "run_times": {"this_property": ["Our DFT code, r²SCAN single point with density of states (6 atoms, 320 k-points, 2,025-point k-mesh for the density of states, spin-polarised): 23 s on 16 vCPUs (AMD EPYC)."]}}